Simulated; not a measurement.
{"formula": "Cs4NiP2S8", "space_group": "P-1", "property": "refractive index and optical absorption", "method": {"name": "r²SCAN+rVV10 by independent particles, moved to HSE06's gap, without excitons, local fields, phonons or spin–orbit coupling", "program": "dft", "known_error": "In our tests on 54 crystals with direct gaps over 1.2 eV, it missed the refractive index measured below the gap by 3% on average, while Abbe numbers were about a quarter too high, and absorption near the edge was often only half the measured."}, "notes": ["The onsets share the error of HSE06's gap. In our tests on eight compounds of Cr, Fe, Co or Ni without moments, HSE06's gap was always wider than the measured one, by 0.5 to 2.3 eV, about as much as it lay above plain r²SCAN's.", "Coordinates of k are in the reciprocal axes of the conventional cell.", "The remaining notes are on the crystal's structure and ground state.", "The gap in r²SCAN+rVV10 is typically 20 to 30% too narrow, by our tests."], "structure": {"cell": {"a": 6.963, "b": 7.176, "c": 9.4, "alpha": 87.2, "beta": 72.22, "gamma": 83.56}, "sites": [["Cs", "2i", 0.2924, 0.2994, 0.1289], ["Cs", "2i", 0.2989, 0.7534, 0.4724], ["Ni", "1a", 0, 0, 0], ["P", "2i", 0.1512, 0.2529, 0.7368], ["S", "2i", 0.1408, 0.8071, 0.1386], ["S", "2i", 0.2018, 0.2469, 0.5145], ["S", "2i", 0.2273, 0.491, 0.7987], ["S", "2i", 0.2875, 0.015, 0.8194]], "relaxed_in": "r²SCAN+rVV10", "starting_structure": "a guess, made by putting other elements into another crystal's structure, and relaxing or resizing it with learned potentials"}, "values": {"refractive_index_at_long_wavelengths": 1.96, "electronic_permittivity": 3.84, "refractive_index_at_589_nm": 2.01, "refractive_index_at_589_nm_by_polarisation": {"at 38° from a": 1.95, "at 42° from b": 1.96, "at 36° from c": 2.13}, "birefringence_at_long_wavelengths": 0.157, "birefringence_at_589_nm": 0.183, "abbe_number": 24, "onset_of_direct_absorption_at_1_per_μm_eV": 3.21, "onset_above_band_gap_eV": 0.09, "onset_of_direct_absorption_at_10_per_μm_eV": 4.67, "direct_absorption_at_589_nm_per_μm": 0, "efficiency_of_an_ideal_solar_cell_0.5_μm_thick_by_direct_absorption_percent": 1.0}, "ground_state": {"method": "r²SCAN+rVV10", "program": "dft", "energy_above_hull_meV_per_atom": 0, "magnetic_order": "none"}, "notes_on_the_results": {"notes": ["Every transition is moved up by 1.57 eV, which makes the least direct gap 3.19 eV, as in HSE06. The band gap in HSE06 is 3.11 eV, and without phonons nothing is absorbed between the two.", "The transition across r²SCAN+rVV10's least direct gap, at the zone-boundary point k = (0.5, 0.5, 0), is forbidden or nearly so: its Kane energy 2|p|²/m is under 0.01 eV. No transition at that point up to 3.0 eV higher has a mean Kane energy of 1 eV.", "The polarisations' onsets lie close together: their spread, from where one reaches 1 per μm to where all do, is 0.04 eV.", "Up to 10 eV, the mean ε₂, smoothed by 0.1 eV, has peaks of 2.6 at 4.9 eV, 4.7 at 6.3 eV and 6.4 at 9.8 eV.", "Sunlight (AM1.5G) offers 1.3 mA/cm² above the band gap of 3.11 eV, of which a film 500 nm thick on a mirror, with no reflection at its front, absorbs 0.4 by direct transitions. With only the radiative loss of a perfect absorber with that gap, a film's efficiency would be 1.0%."]}, "run_times": {"this_property": ["HSE06 single point with band energies (15 atoms, 24 k-points, bands at 5 k-points): 27 s on 32 vCPUs (Intel Xeon).", "r²SCAN+rVV10 single point with independent-particle optics (15 atoms, 48 k-points, 140 bands, k·p interpolation between the k-points): 36 s on 16 vCPUs (Intel Xeon).", "r²SCAN+rVV10 single point with independent-particle optics (15 atoms, 48 k-points, 1 k-point for the optics, 34 empty bands): 31 s on 16 vCPUs (Intel Xeon).", "Together these used 32 vCPU-minutes."]}}